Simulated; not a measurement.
{"material": "NaTaO₃/LaAl₀.₅In₀.₅O₃ on GdScO₃(001)", "family": "junctions of perovskite oxides", "design": {"substrate": "GdScO3", "face": "001", "first": "NaTaO3", "second": "LaAl0.5In0.5O3"}, "junction": "NaTaO₃/LaAl₀.₅In₀.₅O₃ on GdScO₃(001)", "structure": "perovskite", "substrate": "GdScO₃", "face": "(001)", "method": {"program": "dft", "version": "0.2.0 for most permittivities and relaxations of superlattices", "settings": "PAW at 520 eV. Each layer is relaxed in r²SCAN as a strained bulk crystal. Its band edges are those of a dielectric-dependent hybrid, which is PBE0 with its share of exact exchange set once to the inverse of the layer's electronic permittivity in r²SCAN. r²SCAN adds the shifts from a finer k-mesh and from spin–orbit coupling. The potentials at the atoms of an r²SCAN superlattice line up the two layers, whose middles are held while the interfaces relax, and the barriers are the mean of its two interfaces'."}, "check_against_measurements": {"summary": "The barrier for holes was compared with five measured junctions (Schafranek et al., 2011; Treske et al., 2015; Baniecki et al., 2017; Kim et al., 2019; Hoffmann et al., 2026), which are too few for a verdict. Two of the five are photoemission values that their authors think 0.3 and 0.4 eV too small, and two more junctions were left out since laboratories disagree. Its mean error was 0.58 eV in a value, more than the measured values' mean size of 0.34 eV, and 0.43 eV in a change between two junctions, which beats predicting no change (0.73 eV) only through one of the five. Two barriers calculated as 1.1 eV were measured as 0.16 and 0.30 eV, and one calculated as −0.54 eV as 0.15 eV. HSE06, which hadn't been chosen beforehand, did better on the same five, with 0.37 eV in a value and 0.16 eV in a change. The barrier for electrons did worse than predicting no change, with a mean error of 1.2 eV on six junctions, whose values were derived from valence offsets and gaps, or from tunnelling fits that their authors call underestimates (Kim et al., 2017 and 2019; Cho et al., 2021). Alloys and the gaps are unchecked.", "properties": {"barrier for holes": {"bar": "missed, with too few cases, an error in a change of 0.43 eV, against a bar of 0.35 and 0.73 for predicting no change, and an error in a value of 0.58 eV, against a bar of 0.17", "least_change_taken_as_resolved": "0.75 eV"}}, "failed": {"barrier for electrons": "an error in a change of 0.83 eV, against a bar of 0.13 and 0.27 for predicting no change"}}, "warnings": "An alloy is one small ordered cell, the interfaces are undoped, and the atoms don't vibrate. Whether a layer could be grown, or would relax its strain, separate or take another structure, is untested. Each bulk layer keeps a centre of inversion, so a ferroelectric is calculated unpolarised. The superlattice's free planes can polarise. In five junctions with a titanate, barring their moves in the plane changed the r²SCAN line-up by up to 0.05 eV. Relaxed in the DFT code's r²SCAN, eleven alloys' lattice constants lay from 0.1% below to 0.8% above the interpolated ones, so an alloy's strains can be out by that much. Two B cations in equal amounts are in rock-salt order, whose gap may be far from a random alloy's. The layers share an AO plane at one interface and a BO₂ plane at the other, and the barriers are the mean of the two. Those planes leave no charge even where the cations' valences differ, so any electron gas is left out.", "definitions": "The barrier for electrons is the second layer's conduction edge less the first's, and that for holes is the first's valence edge less the second's. Of the four methods, the last is the result, and the only one that the check against measurements speaks of. The substrate only sets the lattice in the plane. Strain is positive under tension, against a lattice that in an alloy is interpolated linearly between calculated ones.", "barriers_from_the_first_layer_into_the_second_eV": {"r²SCAN": {"electrons": 2.089, "holes": -0.222}, "HSE06": {"electrons": 2.021, "holes": -0.153}, "dielectric-dependent hybrid": {"electrons": 2.048, "holes": -0.051}, "that hybrid with spin–orbit coupling": {"electrons": 2.171, "holes": -0.062}}, "calculated_alignment": "between straddling and staggered, as one barrier is under 0.1 eV", "layers": [{"material": "NaTaO₃", "is_an_ordered_model_of_an_alloy": false, "strains_along_the_cell_vectors_in_the_plane_percent": [2.02, 2.02], "principal_strains_in_the_plane_percent": [2.02, 2.02], "strain_along_the_growth_percent": -0.45, "mean_bonds_A": {"Ta–O": 1.991}, "mean_B_O_B_angles_degrees": {"in the plane": 163.4, "across the plane": 157.0}, "electronic_permittivity_r2scan": 4.76, "share_of_exact_exchange": 0.21, "orbitals_of_the_edges_r2scan": {"valence": {"O 2p": 0.999}, "conduction": {"O 2p": 0.023, "Ta 5d": 0.973}}, "gap_eV": {"r²SCAN": 2.913, "HSE06": 3.877, "dielectric-dependent hybrid": 4.274, "that hybrid with spin–orbit coupling": 4.162}, "structure_before_relaxing_A": {"symbols": ["O", "O", "O", "O", "O", "O", "O", "O", "O", "O", "O", "O", "Ta", "Ta", "Ta", "Ta", "Na", "Na", "Na", "Na"], "cell": [[5.601, 0.0, 0.0], [0.0, 5.601, 0.0], [0.0, 0.0, 7.672299]], "positions": [[1.260225, 1.540275, -0.191784], [4.060725, 1.260225, 0.191784], [1.540275, 4.340775, -0.191784], [4.340775, 4.060725, 0.191784], [0.280085, 0.0, 1.918075], [2.520415, 2.8005, 1.918075], [1.260225, 1.540275, 4.027933], [4.060725, 1.260225, 3.644366], [1.540275, 4.340775, 4.027933], [4.340775, 4.060725, 3.644366], [-0.280085, 0.0, 5.754224], [3.080585, 2.8005, 5.754224], [0.0, 0.0, 0.0], [2.8005, 2.8005, 0.0], [0.0, 0.0, 3.83615], [2.8005, 2.8005, 3.83615], [2.8005, 0.0, 1.918075], [0.0, 2.8005, 1.918075], [2.8005, 0.0, 5.754224], [0.0, 2.8005, 5.754224]]}, "structure_after_relaxing_A": {"symbols": ["O", "O", "O", "O", "O", "O", "O", "O", "O", "O", "O", "O", "Ta", "Ta", "Ta", "Ta", "Na", "Na", "Na", "Na"], "cell": [[5.601, 0.0, 0.0], [0.0, 5.601, 0.0], [0.0, 0.0, 7.729852]], "positions": [[1.336315, 1.463524, 7.455455], [4.136815, 1.336976, 0.274397], [1.464185, 4.264024, 7.455455], [4.264685, 4.137476, 0.274397], [0.392176, 0.026756, 1.932463], [2.408324, 2.827256, 1.932463], [1.336315, 1.463524, 4.139323], [4.136815, 1.336976, 3.590529], [1.464185, 4.264024, 4.139323], [4.264685, 4.137476, 3.590529], [5.208824, -0.026756, 5.797389], [3.192676, 2.773744, 5.797389], [0.0, 0.0, 0.0], [2.8005, 2.8005, 0.0], [0.0, 0.0, 3.864926], [2.8005, 2.8005, 3.864926], [2.840481, -0.05126, 1.932463], [-0.039981, 2.74924, 1.932463], [2.760519, 0.05126, 5.797389], [0.039981, 2.85176, 5.797389]]}}, {"material": "LaAl₀.₅In₀.₅O₃", "is_an_ordered_model_of_an_alloy": true, "strains_along_the_cell_vectors_in_the_plane_percent": [0.0, 0.0], "principal_strains_in_the_plane_percent": [0.0, 0.0], "strain_along_the_growth_percent": 0.37, "mean_bonds_A": {"In–O": 2.149, "Al–O": 1.924}, "mean_B_O_B_angles_degrees": {"in the plane": 153.9, "across the plane": 152.8}, "electronic_permittivity_r2scan": 4.39, "share_of_exact_exchange": 0.228, "orbitals_of_the_edges_r2scan": {"valence": {"O 2p": 0.946, "In 4d": 0.013, "La 5p": 0.026, "La 5d": 0.009}, "conduction": {"O 2s": 0.239, "O 2p": 0.135, "In 5s": 0.248, "Al 3s": 0.065, "La 5s": 0.021, "La 6s": 0.175, "La 5d": 0.028, "La 4f": 0.09}}, "gap_eV": {"r²SCAN": 4.781, "HSE06": 5.745, "dielectric-dependent hybrid": 6.272, "that hybrid with spin–orbit coupling": 6.271}, "structure_before_relaxing_A": {"symbols": ["O", "O", "O", "O", "O", "O", "O", "O", "O", "O", "O", "O", "In", "Al", "Al", "In", "La", "La", "La", "La"], "cell": [[5.601, 0.0, 0.0], [0.0, 5.601, 0.0], [0.0, 0.0, 7.921]], "positions": [[1.260225, 1.540275, -0.198025], [4.060725, 1.260225, 0.198025], [1.540275, 4.340775, -0.198025], [4.340775, 4.060725, 0.198025], [0.28005, 0.0, 1.98025], [2.52045, 2.8005, 1.98025], [1.260225, 1.540275, 4.158525], [4.060725, 1.260225, 3.762475], [1.540275, 4.340775, 4.158525], [4.340775, 4.060725, 3.762475], [-0.28005, 0.0, 5.94075], [3.08055, 2.8005, 5.94075], [0.0, 0.0, 0.0], [2.8005, 2.8005, 0.0], [0.0, 0.0, 3.9605], [2.8005, 2.8005, 3.9605], [2.8005, 0.0, 1.98025], [0.0, 2.8005, 1.98025], [2.8005, 0.0, 5.94075], [0.0, 2.8005, 5.94075]]}, "structure_after_relaxing_A": {"symbols": ["O", "O", "O", "O", "O", "O", "O", "O", "O", "O", "O", "O", "In", "Al", "Al", "In", "La", "La", "La", "La"], "cell": [[5.601, 0.0, 0.0], [0.0, 5.601, 0.0], [-0.065713, 0.0, 7.950603]], "positions": [[1.227657, 1.67411, 7.600325], [3.909379, 1.271469, 0.366308], [1.625908, 4.329531, 7.584295], [4.30763, 3.92689, 0.350278], [0.449857, 0.10862, 2.105844], [2.317786, 2.90912, 1.869458], [1.076022, 1.529031, 4.34161], [4.061014, 1.12639, 3.625023], [1.474273, 4.47461, 4.32558], [4.459265, 4.071969, 3.608993], [5.08543, -0.10862, 5.844759], [3.217501, 2.69188, 6.081145], [0.0, 0.0, 0.0], [2.8005, 2.8005, -0.0], [-0.032856, 0.0, 3.975301], [2.767644, 2.8005, 3.975301], [2.83137, -0.180386, 1.980242], [-0.063726, 2.620114, 1.995059], [2.703917, 0.180386, 5.970361], [-0.001986, 2.980886, 5.955544]]}}], "superlattice": {"thicknesses_A": {"LaAl₀.₅In₀.₅O₃": 21.9, "NaTaO₃": 25.1}, "atoms_held": [1, 3, 6, 8, 11, 14, 17, 20, 23, 26, 29, 31, 34, 36, 39, 42, 45, 48, 51, 53, 56, 59, 63, 66, 70, 73, 76, 79, 82, 85, 89, 92, 95, 98, 102, 105, 108, 111, 115, 118], "structure_before_relaxing_A": {"symbols": ["O", "O", "O", "O", "O", "O", "O", "O", "O", "O", "O", "O", "O", "O", "O", "O", "O", "O", "O", "O", "O", "O", "O", "O", "O", "O", "O", "O", "O", "O", "O", "O", "O", "In", "In", "In", "Al", "Al", "Al", "Al", "Al", "In", "In", "In", "La", "La", "La", "La", "La", "La", "La", "La", "La", "La", "La", "O", "O", "O", "O", "O", "O", "O", "O", "O", "O", "O", "O", "O", "O", "O", "O", "O", "O", "O", "O", "O", "O", "O", "O", "O", "O", "O", "O", "O", "O", "O", "O", "O", "O", "O", "O", "O", "O", "O", "Ta", "Ta", "Ta", "Ta", "Ta", "Ta", "Ta", "Ta", "Ta", "Ta", "Ta", "Ta", "Ta", "Na", "Na", "Na", "Na", "Na", "Na", "Na", "Na", "Na", "Na", "Na", "Na", "Na"], "cell": [[5.601, 0.0, 0.0], [0.0, 5.601, 0.0], [-0.180711, 0.0, 46.986177]], "positions": [[1.112659, 1.67411, 46.635899], [1.227657, 1.67411, 7.600325], [1.161944, 1.67411, 15.550928], [3.843666, 1.271469, 8.316911], [3.777953, 1.271469, 16.267514], [1.51091, 4.329531, 46.619869], [1.625908, 4.329531, 7.584295], [1.560195, 4.329531, 15.534898], [4.241917, 3.92689, 8.300881], [4.176204, 3.92689, 16.251484], [0.449857, 0.10862, 2.105844], [0.384144, 0.10862, 10.056447], [0.318431, 0.10862, 18.00705], [2.317786, 2.90912, 1.869458], [2.252073, 2.90912, 9.820061], [2.18636, 2.90912, 17.770664], [1.076022, 1.529031, 4.34161], [1.010309, 1.529031, 12.292213], [0.944596, 1.529031, 20.242816], [4.061014, 1.12639, 3.625023], [3.995301, 1.12639, 11.575626], [3.929588, 1.12639, 19.526229], [1.474273, 4.47461, 4.32558], [1.40856, 4.47461, 12.276183], [1.342847, 4.47461, 20.226786], [4.459265, 4.071969, 3.608993], [4.393552, 4.071969, 11.559596], [4.327839, 4.071969, 19.510199], [5.08543, 5.49238, 5.844759], [5.019717, 5.49238, 13.795362], [3.217501, 2.69188, 6.081145], [3.151788, 2.69188, 14.031748], [3.086075, 2.69188, 21.982351], [-0.0, -0.0, 0.0], [5.535287, -0.0, 7.950603], [5.469574, -0.0, 15.901206], [2.734787, 2.8005, 7.950603], [2.669074, 2.8005, 15.901206], [5.568144, -0.0, 3.975301], [5.502431, -0.0, 11.925904], [5.436718, -0.0, 19.876507], [2.767644, 2.8005, 3.975301], [2.701931, 2.8005, 11.925904], [2.636218, 2.8005, 19.876507], [2.83137, 5.420614, 1.980242], [2.765657, 5.420614, 9.930845], [2.699944, 5.420614, 17.881448], [5.537274, 2.620114, 1.995059], [5.471561, 2.620114, 9.945662], [5.405848, 2.620114, 17.896265], [2.703917, 0.180386, 5.970361], [2.638204, 0.180386, 13.920964], [-0.001986, 2.980886, 5.955544], [5.533301, 2.980886, 13.906147], [5.467588, 2.980886, 21.85675], [1.155604, 1.463524, 23.522224], [1.155604, 1.463524, 31.252076], [1.155604, 1.463524, 38.981928], [3.956104, 1.336976, 24.071018], [3.956104, 1.336976, 31.80087], [3.956104, 1.336976, 39.530722], [4.136815, 1.336976, 0.274397], [1.283474, 4.264024, 23.522224], [1.283474, 4.264024, 31.252076], [1.283474, 4.264024, 38.981928], [4.083974, 4.137476, 24.071018], [4.083974, 4.137476, 31.80087], [4.083974, 4.137476, 39.530722], [4.264685, 4.137476, 0.274397], [0.211465, 0.026756, 25.729084], [0.211465, 0.026756, 33.458936], [0.211465, 0.026756, 41.188788], [2.227613, 2.827256, 25.729084], [2.227613, 2.827256, 33.458936], [2.227613, 2.827256, 41.188788], [1.155604, 1.463524, 27.935944], [1.155604, 1.463524, 35.665796], [1.155604, 1.463524, 43.395648], [3.956104, 1.336976, 27.38715], [3.956104, 1.336976, 35.117002], [3.956104, 1.336976, 42.846854], [1.283474, 4.264024, 27.935944], [1.283474, 4.264024, 35.665796], [1.283474, 4.264024, 43.395648], [4.083974, 4.137476, 27.38715], [4.083974, 4.137476, 35.117002], [4.083974, 4.137476, 42.846854], [5.028113, 5.574244, 21.864158], [5.028113, 5.574244, 29.59401], [5.028113, 5.574244, 37.323862], [5.028113, 5.574244, 45.053714], [3.011965, 2.773744, 29.59401], [3.011965, 2.773744, 37.323862], [3.011965, 2.773744, 45.053714], [5.420289, -0.0, 23.796621], [5.420289, -0.0, 31.526473], [5.420289, -0.0, 39.256325], [2.619789, 2.8005, 23.796621], [2.619789, 2.8005, 31.526473], [2.619789, 2.8005, 39.256325], [2.8005, 2.8005, -0.0], [5.420289, -0.0, 27.661547], [5.420289, -0.0, 35.391399], [5.420289, -0.0, 43.121251], [2.619789, 2.8005, 27.661547], [2.619789, 2.8005, 35.391399], [2.619789, 2.8005, 43.121251], [2.65977, 5.54974, 25.729084], [2.65977, 5.54974, 33.458936], [2.65977, 5.54974, 41.188788], [5.380308, 2.74924, 25.729084], [5.380308, 2.74924, 33.458936], [5.380308, 2.74924, 41.188788], [2.579808, 0.05126, 21.864158], [2.579808, 0.05126, 29.59401], [2.579808, 0.05126, 37.323862], [2.579808, 0.05126, 45.053714], [5.46027, 2.85176, 29.59401], [-0.14073, 2.85176, 37.323862], [-0.14073, 2.85176, 45.053714]]}, "structure_after_relaxing_A": {"symbols": ["O", "O", "O", "O", "O", "O", "O", "O", "O", "O", "O", "O", "O", "O", "O", "O", "O", "O", "O", "O", "O", "O", "O", "O", "O", "O", "O", "O", "O", "O", "O", "O", "O", "In", "In", "In", "Al", "Al", "Al", "Al", "Al", "In", "In", "In", "La", "La", "La", "La", "La", "La", "La", "La", "La", "La", "La", "O", "O", "O", "O", "O", "O", "O", "O", "O", "O", "O", "O", "O", "O", "O", "O", "O", "O", "O", "O", "O", "O", "O", "O", "O", "O", "O", "O", "O", "O", "O", "O", "O", "O", "O", "O", "O", "O", "O", "Ta", "Ta", "Ta", "Ta", "Ta", "Ta", "Ta", "Ta", "Ta", "Ta", "Ta", "Ta", "Ta", "Na", "Na", "Na", "Na", "Na", "Na", "Na", "Na", "Na", "Na", "Na", "Na", "Na"], "cell": [[5.601, 0.0, 0.0], [0.0, 5.601, 0.0], [-0.180711, 0.0, 46.986177]], "positions": [[0.95191, 1.838472, 46.748326], [1.227657, 1.67411, 7.600325], [1.152946, 1.680668, 15.551392], [3.843666, 1.271469, 8.316911], [3.769799, 1.264917, 16.265583], [1.650278, 4.542517, 46.745895], [1.625908, 4.329531, 7.584295], [1.556349, 4.328312, 15.51903], [4.241917, 3.92689, 8.300881], [4.172449, 3.928096, 16.244297], [0.442446, 0.128654, 2.112754], [0.384144, 0.10862, 10.056447], [0.31699, 0.067941, 17.983384], [2.312137, 2.924324, 1.938238], [2.252073, 2.90912, 9.820061], [2.198677, 2.91429, 17.754826], [1.091274, 1.530691, 4.362648], [1.010309, 1.529031, 12.292213], [0.91104, 1.543859, 20.144096], [4.076049, 1.163471, 3.666566], [3.995301, 1.12639, 11.575626], [3.982075, 1.16227, 19.491636], [1.466577, 4.481685, 4.342133], [1.40856, 4.47461, 12.276183], [1.268486, 4.408484, 20.209628], [4.440471, 4.102672, 3.649487], [4.393552, 4.071969, 11.559596], [4.312638, 4.079794, 19.581788], [5.08739, 5.503127, 5.85866], [5.019717, 5.49238, 13.795362], [3.221151, 2.697806, 6.106041], [3.151788, 2.69188, 14.031748], [3.039418, 2.662442, 21.954738], [0.002881, 0.014253, -0.055673], [5.535287, 0.0, 7.950603], [5.466384, -0.0007, 15.894277], [2.734787, 2.8005, 7.950603], [2.668836, 2.803611, 15.89713], [5.56868, 0.010233, 3.992856], [5.502431, 0.0, 11.925904], [5.4621, 0.010065, 19.845577], [2.771223, 2.819304, 4.030652], [2.701931, 2.8005, 11.925904], [2.618375, 2.771568, 19.850635], [2.820591, 5.448374, 2.041823], [2.765657, 5.420614, 9.930845], [2.701473, 5.426437, 17.911647], [5.532662, 2.615603, 2.052627], [5.471561, 2.620114, 9.945662], [5.409847, 2.628951, 17.878116], [2.708832, 0.184038, 5.991984], [2.638204, 0.180386, 13.920964], [-0.003067, 2.984085, 5.975357], [5.533301, 2.980886, 13.906147], [5.467589, 2.988385, 21.654611], [1.03115, 1.563374, 23.538965], [1.155604, 1.463524, 31.252076], [1.288229, 1.310132, 38.956293], [3.862658, 1.245982, 24.142881], [3.956104, 1.336976, 31.80087], [4.096394, 1.465236, 39.527855], [3.926618, 1.317813, 0.457558], [1.313249, 4.287632, 23.477385], [1.283474, 4.264024, 31.252076], [1.141647, 4.106187, 38.957395], [4.173623, 4.026868, 24.047889], [4.083974, 4.137476, 31.80087], [3.923925, 4.263012, 39.525383], [4.33273, 3.983111, 0.484583], [0.224374, 0.018099, 25.728814], [0.211465, 0.026756, 33.458936], [0.2305, -0.08758, 41.153637], [2.220812, 2.881998, 25.749649], [2.227613, 2.827256, 33.458936], [2.181291, 2.711417, 41.15642], [1.157922, 1.478607, 27.928177], [1.155604, 1.463524, 35.665796], [1.161672, 1.419755, 43.392897], [3.95392, 1.341582, 27.3814], [3.956104, 1.336976, 35.117002], [3.967767, 1.327922, 42.772256], [1.298804, 4.280573, 27.955041], [1.283474, 4.264024, 35.665796], [1.28827, 4.215541, 43.361434], [4.097758, 4.137425, 27.390349], [4.083974, 4.137476, 35.117002], [4.052361, 4.105854, 42.754616], [5.02838, 5.575342, 21.877604], [5.03347, 5.598543, 29.590956], [5.028113, 5.574244, 37.323862], [4.936507, 5.437284, 44.927845], [3.023816, 2.789597, 29.596827], [3.011965, 2.773744, 37.323862], [3.062315, 2.694147, 45.012143], [5.357148, 0.07211, 23.773179], [5.420289, 0.0, 31.526473], [5.425613, 0.088364, 39.260902], [2.613354, 2.852848, 23.8273], [2.619789, 2.8005, 31.526473], [2.607472, 2.88599, 39.23577], [2.759315, 2.84349, -0.121863], [5.433204, -0.078362, 27.652305], [5.420289, 0.0, 35.391399], [5.40362, 0.081266, 43.11079], [2.624122, 2.726201, 27.679547], [2.619789, 2.8005, 35.391399], [2.621813, 2.874226, 43.041887], [2.632054, 5.506842, 25.810201], [2.65977, 5.54974, 33.458936], [2.644249, 5.724897, 41.131431], [5.396087, 2.709404, 25.788026], [5.380308, 2.74924, 33.458936], [5.383183, 2.940218, 41.121915], [2.563969, 0.151529, 21.646511], [2.591063, -0.003236, 29.619491], [2.579808, 0.05126, 37.323862], [2.602754, 0.123866, 44.905678], [5.458721, 2.796895, 29.613266], [-0.14073, 2.85176, 37.323862], [-0.168346, 2.962575, 44.902265]]}}, "run_times": ["r²SCAN relaxation of a strained layer in the DFT code, 4 runs (20 atoms): 27 to 118 s each on 16 vCPUs (AMD EPYC, Intel Xeon).", "r²SCAN bands and permittivity of a strained layer in the DFT code, 2 runs (20 atoms): 93 to 147 s each on 16 vCPUs (AMD EPYC, Intel Xeon).", "r²SCAN, HSE06, dielectric-dependent hybrid and spin–orbit levels of a strained layer in the DFT code, 2 runs (20 atoms): 150 to 161 s each on 16 vCPUs (AMD EPYC, Intel Xeon).", "r²SCAN relaxation of the superlattice (120 atoms): 267 s on 16 vCPUs (Intel Xeon)."]}